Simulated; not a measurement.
{"material": "amorphous Sn₇₃Hf₂₇ oxide", "family": "amorphous oxide semiconductors", "design": {"base": "Sn", "second": "Hf", "second_percent": 27, "third": null, "third_percent": 0, "fourth": null, "fourth_percent": 0}, "nominal_atomic_percent": {"Hf": 9.0, "O": 66.67, "Sn": 24.33}, "method": "One cell of this glass, which learned potentials quenched from the melt and DFT then relaxed. One cell's values scatter about the glass's. Springs kept the hot anions from pairing. So fast a quench leaves more disorder than a real glass has, and the composition may really crystallise or unmix. VASP then calculated the cells in r²SCAN+rVV10 at one k-point, without spin. A cell counts as relaxed if no force is over 0.15 eV/Å. A learned potential proposes how the ions follow a strain or a field, and directions in which it slides are pinned. That can leave one cell's modulus a fifth too high. The moduli are Voigt's averages, an upper bound. Neighbours are counted within 1.32 times the cation's usual distance to its three nearest anions, and their means are over the cations. The mean bond length averages each kind of bond's median. The formation energy is from the elements' crystals and molecules, whose runs had their own cutoff and k-meshes, with no correction. The electrons' responses are plain r²SCAN's. The spectrum is of independent electrons on a finer mesh, with the empty bands raised by HSE06's shift. Tauc's line is fitted where α is 30,000 to 200,000 per cm, and no gap is given where it ends well below the cells' lowest transitions. The index is at 633 nm, from ε∞ in a finite field, with that spectrum's dispersion.", "check_against_measurements": {"summary": "Against measurements on dense films and bulk glasses of oxides and oxynitrides, this method's mean error, and its root-mean-square error in a change, were: density 1% low and 5% (45 cases); Young's modulus 18% low and 21% (29 cases); index 1% high and 3% (34 cases); dielectric constant κ 3% low and 37% (76 cases); Tauc gap 13% low and 23% (31 cases, and 1 with no value). Over amorphous materials of all sorts, they were 1% high and 2% for 50 bond lengths, and 1% high and 13% for 53 coordination numbers. No formation energy or thermal conductivity was compared.", "properties": {"density": {"bar": "met", "least_change_taken_as_resolved": "12%"}, "Young's modulus": {"bar": "missed, with an error in a change of 21% (23% among films), against a bar of 11% and 64% for predicting no change", "least_change_taken_as_resolved": "26%"}, "refractive index": {"bar": "missed, with an error in a change of 4.1% among films, against a bar of 3.5% and 19% for predicting no change", "least_change_taken_as_resolved": "7%"}, "dielectric constant κ": {"bar": "missed, with an error in a change of 37% (45% among films), against a bar of 15% and 90% for predicting no change", "least_change_taken_as_resolved": "57%"}, "mean bond length": {"bar": "missed, with an error in a change of 2.7% among films, against a bar of 2% and 22% for predicting no change", "least_change_taken_as_resolved": "4%"}, "mean coordination number": {"bar": "missed, with an error in a change of 13% (15% among films), against a bar of 10% and 69% for predicting no change", "least_change_taken_as_resolved": "17%"}}}, "atoms_in_the_cell": {"Hf": 9, "O": 66, "Sn": 24}, "density_g_per_cm3": 7.232, "youngs_modulus_gpa": 135.273, "mean_coordination": 5.879, "mean_bond_length_angstrom": 2.077, "formation_energy_ev_per_atom": -2.268, "bulk_modulus_gpa": 120.117, "shear_modulus_gpa": 51.54, "failures": [], "structure_from_the_learned_potential": {"cubic_cell_side_angstrom": 10.846, "positions_angstrom": {"Hf": [[4.689, 7.513, 2.142], [9.754, 8.652, 3.515], [7.505, 0.243, 5.278], [6.891, 10.027, 1.89], [7.555, 6.852, 8.057], [9.226, 5.163, 4.232], [1.188, 6.182, 1.699], [10.204, 10.675, 0.86], [6.899, 7.91, 5.069]], "O": [[4.276, 7.316, 0.088], [2.51, 2.978, 5.66], [0.017, 2.297, 7.303], [8.283, 8.389, 6.926], [1.379, 0.573, 1.168], [6.18, 2.986, 1.567], [0.552, 2.519, 3.537], [8.08, 0.749, 7.304], [7.65, 3.995, 3.664], [8.364, 0.648, 1.55], [6.281, 1.831, 5.752], [8.891, 9.07, 1.468], [2.607, 5.702, 5.176], [5.48, 7.278, 3.937], [3.227, 8.984, 8.351], [8.3, 3.999, 6.305], [1.974, 0.586, 8.905], [3.859, 7.629, 6.242], [6.555, 5.02, 8.451], [6.042, 9.669, 5.7], [8.633, 0.134, 9.857], [7.159, 5.653, 0.035], [4.553, 3.651, 3.783], [8.873, 1.538, 4.339], [5.455, 10.083, 8.247], [8.783, 3.448, 1.456], [3.995, 4.448, 10.719], [9.364, 5.986, 7.878], [6.307, 6.53, 6.422], [3.083, 9.566, 4.881], [6.048, 7.597, 9.163], [10.648, 10.401, 2.91], [9.539, 10.127, 5.275], [4.768, 9.621, 2.195], [0.662, 7.938, 8.051], [4.912, 3.862, 6.43], [6.501, 0.678, 3.401], [3.84, 0.894, 6.595], [8.803, 7.044, 4.736], [10.759, 4.613, 5.519], [10.695, 10.294, 8.09], [7.736, 9.305, 3.741], [2.53, 2.922, 8.77], [2.411, 4.571, 2.401], [2.665, 7.331, 2.741], [3.408, 1.186, 3.477], [10.033, 5.692, 0.226], [1.174, 3.744, 0.119], [1.598, 6.484, 10.502], [0.211, 9.197, 10.662], [3.128, 9.904, 10.842], [9.143, 3.238, 9.004], [0.415, 8.144, 5.064], [3.802, 5.761, 8.429], [6.582, 8.039, 1.378], [6.254, 2.268, 8.872], [10.635, 1.587, 10.406], [0.074, 5.183, 3.123], [8.383, 6.191, 2.422], [1.137, 0.343, 5.888], [8.84, 7.667, 9.674], [3.618, 1.913, 0.795], [5.185, 5.507, 1.912], [0.01, 7.62, 2.26], [0.681, 5.011, 8.484], [6.082, 10.354, 10.774]], "Sn": [[9.706, 1.143, 8.509], [1.536, 9.512, 9.26], [10.65, 6.688, 9.362], [10.036, 4.169, 7.331], [9.989, 3.624, 10.793], [3.299, 0.122, 1.84], [2.007, 1.674, 7.13], [4.18, 9.706, 6.586], [4.342, 5.734, 6.454], [8.357, 7.255, 0.707], [1.549, 4.1, 4.247], [5.318, 5.797, 9.937], [7.057, 4.787, 1.853], [10.248, 8.918, 6.723], [6.819, 0.418, 9.072], [2.401, 7.727, 4.766], [7.74, 2.136, 2.729], [4.167, 3.636, 1.844], [10.82, 0.889, 4.428], [6.662, 3.309, 7.253], [2.383, 4.8, 9.503], [4.709, 9.035, 9.877], [1.933, 1.853, 10.492], [4.368, 2.137, 4.997]]}}, "structure_relaxed_by_dft": {"cubic_cell_side_angstrom": 10.816, "positions_angstrom": {"Hf": [[4.677, 7.483, 2.134], [9.728, 8.623, 3.508], [7.489, 0.238, 5.265], [6.867, 10.008, 1.887], [7.529, 6.834, 8.049], [9.188, 5.147, 4.236], [1.187, 6.164, 1.688], [10.169, 10.645, 0.853], [6.874, 7.878, 5.042]], "O": [[4.244, 7.288, 0.09], [2.5, 2.976, 5.637], [0.02, 2.286, 7.275], [8.239, 8.367, 6.896], [1.364, 0.569, 1.162], [6.162, 2.967, 1.542], [0.543, 2.512, 3.519], [8.053, 0.754, 7.287], [7.612, 3.981, 3.662], [8.35, 0.655, 1.556], [6.269, 1.825, 5.739], [8.852, 9.057, 1.465], [2.605, 5.69, 5.16], [5.435, 7.22, 3.942], [3.217, 8.953, 8.328], [8.28, 4.002, 6.27], [1.958, 0.577, 8.882], [3.844, 7.626, 6.24], [6.538, 4.998, 8.436], [6.019, 9.636, 5.67], [8.609, 0.124, 9.84], [7.15, 5.639, 0.033], [4.582, 3.662, 3.772], [8.849, 1.535, 4.33], [5.445, 10.05, 8.222], [8.768, 3.442, 1.454], [3.982, 4.427, 10.689], [9.337, 5.97, 7.863], [6.286, 6.512, 6.41], [3.086, 9.546, 4.825], [6.032, 7.588, 9.156], [10.621, 10.368, 2.902], [9.51, 10.1, 5.269], [4.754, 9.592, 2.202], [0.67, 7.905, 8.007], [4.895, 3.854, 6.418], [6.472, 0.679, 3.394], [3.832, 0.889, 6.579], [8.789, 7.03, 4.735], [10.734, 4.607, 5.501], [10.651, 10.248, 8.07], [7.717, 9.282, 3.733], [2.53, 2.917, 8.74], [2.407, 4.549, 2.393], [2.653, 7.316, 2.722], [3.411, 1.227, 3.448], [10.009, 5.672, 0.226], [1.176, 3.736, 0.125], [1.597, 6.485, 10.461], [0.204, 9.153, 10.628], [3.118, 9.866, 0.008], [9.108, 3.23, 8.972], [0.419, 8.124, 5.048], [3.801, 5.748, 8.396], [6.566, 8.013, 1.383], [6.206, 2.261, 8.853], [10.61, 1.582, 10.371], [0.073, 5.182, 3.124], [8.354, 6.171, 2.433], [1.147, 0.329, 5.878], [8.815, 7.652, 9.648], [3.619, 1.888, 0.788], [5.174, 5.491, 1.89], [10.807, 7.593, 2.227], [0.678, 4.991, 8.463], [6.059, 10.334, 10.757]], "Sn": [[9.682, 1.133, 8.482], [1.532, 9.475, 9.236], [10.624, 6.68, 9.336], [10.016, 4.157, 7.307], [9.965, 3.61, 10.757], [3.274, 0.111, 1.849], [2.008, 1.67, 7.112], [4.17, 9.682, 6.554], [4.331, 5.727, 6.42], [8.344, 7.232, 0.715], [1.538, 4.093, 4.229], [5.303, 5.776, 9.917], [7.038, 4.766, 1.845], [10.207, 8.877, 6.704], [6.794, 0.42, 9.057], [2.4, 7.706, 4.747], [7.715, 2.138, 2.73], [4.159, 3.612, 1.843], [10.794, 0.886, 4.422], [6.648, 3.299, 7.234], [2.383, 4.797, 9.47], [4.69, 9.009, 9.851], [1.942, 1.851, 10.459], [4.36, 2.152, 4.988]]}}, "run_times": ["melt and quench on the learned potential PET-MAD-S 1.6 (with VASP's single points, to correct its pressure), 6 runs (99 to 102 atoms): 2,394 to 7,234 s each on 16 vCPUs (AMD EPYC, Intel Xeon).", "r²SCAN+rVV10 relaxation in VASP, 6 runs (99 to 102 atoms): 496 to 2,019 s each on 16 vCPUs (AMD EPYC, Intel Xeon).", "r²SCAN response to a field in VASP, 4 runs (99 to 102 atoms): 1,183 to 2,076 s each on 16 vCPUs (AMD EPYC, Intel Xeon).", "r²SCAN+rVV10 force constants in VASP, 4 runs (99 to 102 atoms): 431 to 853 s each on 16 vCPUs (AMD EPYC, Intel Xeon).", "r²SCAN+rVV10 elastic constants in VASP, 5 runs (99 atoms): 1,193 to 2,136 s each on 16 vCPUs (AMD EPYC).", "HSE06 levels in VASP, 4 runs (99 to 102 atoms): 242 to 355 s each on 16 vCPUs (AMD EPYC).", "r²SCAN optical spectrum in VASP, 4 runs (99 to 102 atoms): 1,512 to 2,142 s each on 16 vCPUs (Intel Xeon).", "r²SCAN+rVV10 elastic constants in VASP, with no result: 1,232 s on 16 vCPUs (AMD EPYC)."]}